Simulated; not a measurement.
{"formula": "BiS2", "space_group": "C2/m", "property": "point defect", "of": {"defect": "F on S's site", "site": ["S", "4i", 0.1565, 0, 0.8409]}, "method": {"name": "DD-RSH-CAM supercell at one k-point, with the atoms held where r²SCAN+rVV10 left them after a search in PBEsol, and corrected for its size", "program": "VASP 6.6.1, with our DFT code for the band gap and the permittivities, and pydefect 0.10.1 for the correction", "known_error": "Seventeen donors' levels were 0.19 eV from measured ones on average, but the six deeper than 0.1 eV were 0.4 off and the worst 1.7."}, "notes": ["Charges from +1 to −1 were calculated, in a supercell of 48 atoms whose images lie 10.0 Å apart. There, at one mean-value k-point, away from Γ, VASP relaxed 14 defect structures with PBEsol, and then, with r²SCAN+rVV10, the best at each charge that the defect held. A relaxation stops, often at its first step in the second functional, once it is predicted to gain under 4 meV more in the first or 8 meV in the second, and that gain is counted. One that runs out of steps may have up to 50 meV left. The size correction (after Kumagai and Oba) uses a static permittivity of 18 to 112 by axis. Of three sites it is on the one that is lowest at a charge of +1, by 0.44 and 0.52 eV in PBEsol. Its other charges were started only there, and on another site its levels may differ. Of the four sites that S has, only three were calculated.", "Only the nearest neighbours are listed, so longer bonds may be left out.", "The remaining notes are on the crystal's structure and ground state.", "Without spin–orbit coupling, the gap in r²SCAN+rVV10 of a compound of Pb, Bi or Po can be far wider than the real one, as it is in PbTe and Bi₂Te₃.", "With spin–orbit coupling a gap in r²SCAN+rVV10 is usually too narrow, so it needn't be nearer the real one than the gap without."], "structure": {"cell": {"a": 15.835, "b": 4.021, "c": 11.403, "beta": 127.46}, "sites": [["Bi", "4i", 0.1053, 0, 0.3844], ["Bi", "4i", 0.203, 0, 0.1047], ["S", "4i", 0.1565, 0, 0.8409], ["S", "4i", 0.2866, 0, 0.6509], ["S", "4i", 0.4229, 0, 0.4653], ["S", "4i", 0.4642, 0, 0.052]], "relaxed_in": "r²SCAN+rVV10", "starting_structure": "a calculated one from the Materials Project"}, "values": {"host_band_gap_eV": 1.66, "stable_charges": [1, -1], "transition_levels": [{"charges": "+1/-1", "above_valence_band_eV": 1.51, "below_conduction_band_eV": 0.15}]}, "ground_state": {"method": "r²SCAN+rVV10", "program": "our DFT code", "energy_above_hull_meV_per_atom": 11, "magnetic_order": "none"}, "notes_on_the_results": {"notes": ["VASP then ran DD-RSH-CAM on three of the defect's structures and on the perfect cell, with the atoms held. Those are the states that were stable in r²SCAN or might become so, and the hybrid hasn't tested any other charge. The valence-band top is the perfect cell's highest level, moved by r²SCAN's step from its k-point to the true top, and the gap of 1.7 eV is DD-RSH-CAM's by our DFT code. These values leave out spin–orbit coupling, which narrows the ground state's gap by 0.40 eV. DD-RSH-CAM's share of exact exchange falls from 100% at short range to 8% at long range, which is the inverse of the crystal's electronic permittivity, and is half way between at 0.4 Å.", "As the Fermi level rises through the gap, the defect's charge goes from +1 to −1. (+1/−1) lies 1.51 eV above the valence-band top and 0.15 eV below the conduction-band bottom. It takes more than one electron at once (negative U), and there the charge 0 lies 0.15 eV higher by a hydrogen-like estimate.", "Counting from the valence-band top, the study from r²SCAN+rVV10's energies, in HSE06's gap of 1.7 eV, has (+1/−1) at 1.46 eV. That puts (+1/−1) 0.23 eV below HSE06's conduction-band bottom.", "At a charge of +1, it has 3 Bi at 2.30 to 2.66 Å, where S had 3 Bi at 2.63 to 2.78 Å, and lies 0.6 Å off the site. At a charge of −1, it has 2 Bi at 2.36 to 2.44 Å and 1 S at 2.81 Å, where S had 3 Bi at 2.63 to 2.78 Å (of which 1 Bi is now 3.50 Å away), and lies 1.1 Å off the site."]}, "run_times": {"this_property": ["Our DFT code, r²SCAN DFPT permittivity and Born charges with their ground state (12 atoms, 60 k-points, further k-points of its own for the field's response): 55 s on 16 vCPUs (AMD EPYC).", "Our DFT code, RPA@r²SCAN dielectric matrix at one q-point with its ground state (12 atoms, 3 k-points, 1,202 empty bands, 150 eV screening cutoff): 26 s on 16 vCPUs (AMD EPYC).", "Our DFT code, DD-RSH-CAM single point (12 atoms, 81 k-points): 2.8 min on 16 vCPUs (AMD EPYC).", "Our DFT code, DD-RSH-CAM's screened stand-in single point with band energies (12 atoms, 81 k-points, bands at 7 k-points): 4.6 min on 16 vCPUs (AMD EPYC).", "Our DFT code, r²SCAN single point, 2 runs (12 atoms): 6 s (40 k-points) and 11 s (135 k-points) on 4 vCPUs.", "Our DFT code, r²SCAN single point with band energies, 3 runs (12 atoms, 40 k-points): from 6 s (bands at 63 k-points) to 8 s (bands at 87 k-points) on 16 vCPUs (AMD EPYC), summing to 21 s.", "Our DFT code, r²SCAN single point with band energies, 2 runs (12 atoms): 9 s (81 k-points, bands at 4 k-points) and 11 s (40 k-points, bands at 26 k-points) on 4 vCPUs (AMD EPYC).", "Our DFT code, HSE06 single point with band energies (12 atoms, 81 k-points, bands at 8 k-points): 4.2 min on 16 vCPUs (AMD EPYC).", "Our DFT code, r²SCAN DFPT Γ-point phonons, permittivity and Born charges with their ground state (12 atoms, 60 k-points, further k-points of its own for the field's response): 75 s on 16 vCPUs (AMD EPYC).", "Our DFT code, r²SCAN DFPT Γ-point phonons with their ground state (12 atoms, 240 k-points): 70 s on 16 vCPUs (AMD EPYC).", "pydefect, finite-size charge corrections, 18 runs: 2 to 3 s each on 4 vCPUs, summing to 41 s.", "Its runs, timed or not, include those on the perfect crystal, and the semilocal search for the defect's structures."]}}